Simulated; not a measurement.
{"formula": "Na3PdH4", "space_group": "Pmn2_1", "property": "relaxed structure and formation energy", "method": {"name": "r²SCAN", "program": "dft", "known_error": "On compounds other than oxides and halides in our tests, it missed measured formation enthalpies by 0.06 eV per atom and volumes by 1.6% on average. Its competing phases and elements may have used any of our builds. Put on one zero, their energies agreed within 0.13 meV per atom in nine of ten, but about one magnetic run in fifty ended in another state."}, "notes": ["The hull is built from a list of measured and predicted phases of these elements, in the same method. Most of those were relaxed by a learned potential and then loosely by DFT, which in a few left the potential's cell as it was.", "In our tests the cohesive energies of 22 transition metals missed by 0.4 eV per atom on average, and a compound carries its elements' errors in proportion.", "The states at the Fermi level are averaged over about 0.1 eV.", "The formation energy leaves out zero-point energy, which matters with so much hydrogen.", "A label such as Na1 counts that element's sites, in the structure's order.", "The formation energy is relative to bcc Na, fcc Pd (ferromagnetic in r²SCAN, unlike the real metal; the moments lower that metal by about 10 meV per Pd atom) and H₂ molecules.", "Our list of phases has no other structure of this formula, so none was compared."], "values": {"formation_energy_eV_per_atom": -0.247, "energy_above_hull_meV_per_atom": 63, "cohesive_energy_eV_per_atom": 2.33, "band_gap_eV": 0.0, "states_at_fermi_level_per_eV_per_atom": 0.12, "unenhanced_sommerfeld_coefficient_mJ_per_K2_per_mol_of_atoms": 0.29, "density_g_per_cm3": 2.85, "volume_Å3_per_atom": 13.08, "magnetic_order": "none", "dimensions_of_bonding": 3, "is_polar": true, "nearest_neighbours_Å": {"Pd–H": 1.66, "Na–H": 2.3}, "neighbours": {"Na1": "5 H at 2.30 to 2.54 Å", "Na2": "6 H at 2.35 to 2.61 Å", "Pd": "4 H (1 at 1.66, 2 at 1.68 and 1 at 1.69 Å) [PdH₄, with angles of 90, 93, 158 and 167°]", "H1": "1 Pd at 1.69 Å and 4 Na (1 at 2.34, 2 at 2.35 and 1 at 2.54 Å)", "H2": "1 Pd at 1.66 Å and 5 Na (2 at 2.48, 1 at 2.50 and 2 at 2.61 Å)", "H3": "1 Pd at 1.68 Å and 4 Na at 2.30 to 2.52 Å"}, "shortest_distances_of_other_pairs_Å": {"Na–Pd": 3.03, "Na–Na": 3.18}, "lowest_mixture_of_other_formulas": [{"formula": "Na2PdH4", "space_group": "I4/mmm", "share_of_atoms": 0.438, "formation_energy_eV_per_atom": -0.315, "structure_is_from": "the Materials Project"}, {"formula": "Na2PdH2", "space_group": "I4/mmm", "share_of_atoms": 0.312, "formation_energy_eV_per_atom": -0.32, "structure_is_from": "the Materials Project"}, {"formula": "NaH", "space_group": "Fm-3m", "share_of_atoms": 0.25, "formation_energy_eV_per_atom": -0.288, "structure_is_from": "the Materials Project"}], "energy_above_that_mixture_meV_per_atom": 63}, "structure": {"cell": {"a": 7.801, "b": 5.575, "c": 4.81}, "sites": [["Na", "2a", 0, 0.1451, 0], ["Na", "4b", 0.2489, 0.6937, 0.0088], ["Pd", "2a", 0, 0.7739, 0.533], ["H", "2a", 0, 0.0735, 0.479], ["H", "2a", 0, 0.518, 0.71], ["H", "4b", 0.2134, 0.7549, 0.499]], "relaxed_in": "r²SCAN", "before_relaxation": {"source": "a calculated one from the Alexandria database", "space_group": "Pmn2_1", "cell": {"a": 7.894, "b": 5.556, "c": 4.804}, "sites": [["Na", "2a", 0, 0.1521, 0], ["Na", "4b", 0.2457, 0.6983, 0.0056], ["Pd", "2a", 0, 0.7736, 0.527], ["H", "2a", 0, 0.0773, 0.4811], ["H", "2a", 0, 0.5084, 0.6923], ["H", "4b", 0.2132, 0.7564, 0.4954]]}}, "notes_on_the_results": {"notes": ["DFT reaches this structure both by itself and after a learned potential has taken the relaxation's first steps. No distortion of lower symmetry was looked for, except any that an order of spins or orbitals brings, so the crystal may be unstable against one.", "Through its 5 H, Na1 shares faces with 2 Na, edges with 4 Na, and corners with 2 Na (Na–H–Na 161°) and 5 Pd. Through its 6 H, Na2 shares faces with 3 Na, edges with 3 Na and 2 Pd, and corners with 5 Na (Na–H–Na 96 to 169°) and 2 Pd. Through its 4 H, Pd shares edges with 4 Na, and corners with 9 Na.", "No moments survive from a start with parallel spins.", "Its electrons could fill whole bands, but these overlap the next by at least 1.80 eV."]}, "run_times": {"relaxation_and_ground_state": ["The learned potential PET-MAD, first guess at the structure, which DFT may not use (16 atoms): 25 s on 4 vCPUs (Intel Xeon).", "r²SCAN single point, 3 runs (16 atoms): from 31 s (54 k-points, spin-polarised) to 45 s (48 k-points, spin-polarised) on 4 vCPUs (Intel Xeon), summing to 1.8 min.", "r²SCAN single point, 2 runs (16 atoms): 15 s (420 k-points) and 17 s (180 k-points, spin-polarised, light settings) on 16 vCPUs (Intel Xeon).", "r²SCAN relaxation, 2 runs (16 atoms): 7 s (180 k-points, 6 steps) and 13 s (72 k-points, 4 steps) on 16 vCPUs.", "r²SCAN single point with band energies (16 atoms, 224 k-points, bands at 206 k-points): 7 s on 16 vCPUs (AMD EPYC).", "Together these used 25 vCPU-minutes."]}}